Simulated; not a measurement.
{"formula": "Y8P3Te3Se", "space_group": "R-3m", "property": "relaxed structure and formation energy", "method": {"name": "r²SCAN+rVV10", "program": "dft"}, "notes": ["A learned potential took the relaxation's first steps, and DFT finished it. No distortion of lower symmetry was looked for, except any that an order of spins or orbitals brings, so the crystal may be unstable against one.", "The values with spin–orbit coupling rest on a further run, with no atom moved. All the others leave it out.", "The hull is built from a list of measured and predicted phases of these elements, in the same method. Most of those were relaxed by a learned potential and then loosely by DFT, which in a few left the potential's cell as it was.", "In our tests the cohesive energies of 22 transition metals missed by 0.4 eV per atom on average, and a compound carries its elements' errors in proportion.", "The states at the Fermi level are averaged over about 0.1 eV.", "A label such as Y1 counts that element's sites, in the structure's order.", "Our list of phases has no other structure of this formula, so none was compared."], "structure": {"cell": {"a": 8.172, "c": 20.689}, "sites": [["Y", "6c", 0, 0, 0.2363], ["Y", "18h", 0.1585, 0.8415, 0.0925], ["P", "9d", 0.5, 0, 0.5], ["Te", "9e", 0.5, 0, 0], ["Se", "3b", 0, 0, 0.5]], "relaxed_in": "r²SCAN+rVV10", "before_relaxation": {"source": "a calculated one from the Alexandria database", "space_group": "R-3m", "cell": {"a": 8.195, "c": 20.885}, "sites": [["Y", "6c", 0, 0, 0.2358], ["Y", "18h", 0.1587, 0.8413, 0.0932], ["P", "9d", 0.5, 0, 0.5], ["Te", "9e", 0.5, 0, 0], ["Se", "3b", 0, 0, 0.5]]}}, "values": {"formation_energy_eV_per_atom": -1.695, "energy_above_hull_meV_per_atom": 53, "cohesive_energy_eV_per_atom": 5.4, "band_gap_eV": 0.0, "states_at_fermi_level_per_eV_per_atom": 0.38, "unenhanced_sommerfeld_coefficient_mJ_per_K2_per_mol_of_atoms": 0.9, "density_g_per_cm3": 5.27, "volume_Å3_per_atom": 26.59, "magnetic_order": "none", "formation_energy_with_spin_orbit_eV_per_atom": -1.691, "band_gap_with_spin_orbit_eV": 0.0, "states_at_fermi_level_with_spin_orbit_per_eV_per_atom": 0.38, "dimensions_of_bonding": 3, "is_polar": false, "nearest_neighbours_Å": {"Y–P": 2.76, "Y–Se": 2.91, "Y–Te": 3.08}, "neighbours": {"Y1": "3 P at 2.76 Å and 3 Te at 3.10 Å [YP₃Te₃ octahedron, angles 83 to 95°]", "Y2": "2 P at 2.77 Å, 1 Se at 2.91 Å and 2 Te at 3.08 Å [YP₂SeTe₂ square pyramid]", "P": "6 Y (2 at 2.76 and 4 at 2.77 Å)", "Te": "6 Y (4 at 3.08 and 2 at 3.10 Å)", "Se": "6 Y at 2.91 Å"}, "shortest_distances_of_other_pairs_Å": {"Y–Y": 3.73}, "lowest_mixture_of_other_formulas": [{"formula": "Y2PTe", "space_group": "P6_3/mmc", "share_of_atoms": 0.667, "formation_energy_eV_per_atom": -1.838, "structure_is_by_analogy": true}, {"formula": "Y2PSe", "space_group": "R-3m", "share_of_atoms": 0.133, "formation_energy_eV_per_atom": -2.07, "structure_is_by_analogy": true}, {"formula": "Y2TeSe", "space_group": "P6_3/mmc", "share_of_atoms": 0.133, "formation_energy_eV_per_atom": -1.85, "structure_is_by_analogy": true}, {"formula": "Y", "share_of_atoms": 0.067}], "energy_above_that_mixture_meV_per_atom": 53}, "notes_on_the_results": {"notes": ["Through its 3 P and 3 Te, Y1 shares edges with 12 Y, and corners with 6 Y (Y–P/Te–Y 180°). Through its 2 P, 2 Te and 1 Se, Y2 shares edges with 8 Y, and corners with 9 Y (Y–P/Te/Se–Y 89 to 180°).", "The formation energy is relative to hcp Y (ferromagnetic in r²SCAN+rVV10, unlike the real metal; the moments lower that metal by about 40 meV per Y atom), black P (measured enthalpies usually start from red P or else from white P, which lies higher), trigonal Te and trigonal Se.", "No lower state came from starting with parallel spins."], "on_the_method": {"known_error": "On compounds with a large volume per atom in our tests, it missed measured formation enthalpies by 0.06 eV per atom and volumes by 1.7% on average. Its competing phases and elements may have used any of our builds. Put on one zero, their energies agreed within 0.13 meV per atom in nine of ten, but about one magnetic run in fifty ended in another state."}}, "run_times": {"relaxation_and_ground_state": ["The learned potential PET-MAD, first guess at the structure, which DFT may not use (15 atoms): 14 s on 4 vCPUs (AMD EPYC).", "r²SCAN+rVV10 single point, 2 runs (15 atoms): 10 s (3×3×3 k-mesh, spin-polarised) and 14 s (108 k-points, light settings) on 4 vCPUs (AMD EPYC).", "r²SCAN+rVV10 single point, 3 runs (15 atoms): from 8 s to 12 s (both of those: 108 k-points, spin-polarised, light settings) on 16 vCPUs (AMD EPYC), summing to 31 s.", "r²SCAN+rVV10 relaxation (15 atoms, 98 k-points, 5 steps): 13 s on 16 vCPUs (AMD EPYC).", "r²SCAN+rVV10 single point with band energies (15 atoms, 5×5×5 k-mesh, bands at 65 k-points): 28 s on 16 vCPUs (Intel Xeon).", "r²SCAN+rVV10 single point with density of states (15 atoms, 4×4×4 k-mesh, 8×8×8 k-mesh for the density of states): 22 s on 16 vCPUs (Intel Xeon).", "r²SCAN+rVV10+SOC single point with density of states (15 atoms, 4×4×4 k-mesh, 8×8×8 k-mesh for the density of states): 38 s on 16 vCPUs (AMD EPYC).", "Together these used 38 vCPU-minutes."]}}